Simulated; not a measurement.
{"formula": "AgIrF6", "space_group": "R-3", "property": "Mössbauer parameters", "of": {"nucleus": "193Ir"}, "method": {"name": "r²SCAN", "program": "dft", "known_error": "These runs use the DFT code's usual PAW data, as the ground state did."}, "notes": ["The hyperfine field rests on the calculated magnetic order, leaves out its orbital and dipolar parts, which can be as large, and isn't given as a value. It has hardly been tested at this nucleus, and may be several times off.", "Spin–orbit coupling is left out, which can move the gradients at and beside Ir. In our tests it moved some heavy elements' by next to nothing, and Bi's in Bi₂Se₃ by over half.", "The gradients are those of the magnetic state, whose order, uneven filling of the orbitals or slight distortion can give a site a gradient or an asymmetry that the structure's symmetry forbids.", "The gradient at Ir depends on how its open d shell is filled, which spin–orbit coupling, left out here, can change. In our tests on four salts of Fe with nearly degenerate d orbitals, the splittings were mostly 1.6 to 3 times too large.", "The remaining notes are on the crystal's structure and ground state.", "The ground state's two gaps alone don't show whether spin–orbit coupling has inverted the bands.", "The magnetic orders were compared without spin–orbit coupling, which is strong on Ir, and can change which is lowest.", "r²SCAN can choose the wrong magnetic order, or give one to a crystal that really has none."], "caution": "The crystal's structure or ground state is in some doubt; see the notes after the results.", "structure": {"cell": {"a": 5.176, "c": 15.009}, "sites": [["Ag", "3a", 0, 0, 0], ["Ir", "3b", 0, 0, 0.5], ["F", "18f", 0.0232, 0.3099, 0.4263]], "relaxed_in": "r²SCAN", "starting_structure": "a calculated one, made by putting other elements into a structure from the Materials Project or the Crystallography Open Database and relaxing it with the learned potential PET-OMat"}, "values": {"sites": {"Ir": {"isomer_shift_mm_per_s": -0.78, "quadrupole_splitting_mm_per_s": 5.58, "Vzz_1e21_V_per_m2": 36.0, "asymmetry": 0.15, "Vzz_axis": "at 16° to its shortest bond (to F)", "contact_hyperfine_field_T": null}}}, "ground_state": {"method": "r²SCAN", "program": "dft", "energy_above_hull_meV_per_atom": 0, "magnetic_order": "antiferromagnetic", "kind_of_order_is_decided_in_this_method": false}, "notes_on_the_results": {"notes": ["The parameters are for atoms at rest. Velocities are for the γ ray of 73 keV. The splitting has the sign of eQVzz, for the ground level's tabulated quadrupole moment Q of +751 mb (Stone, IAEA, INDC(NDS)-0833, 2021).", "At Ir the calculation gives a contact hyperfine field of size 72.7 T.", "By Löwdin's projections in the DFT code, Ir's d orbitals hold 6.46 electrons, and dxy + dx²−y² − (dxz + dyz)/2 − dz² is +0.51, with z along the axis of Vzz. These counts move charge from anions to cations, so they compare only between sites with like neighbours, and to about 0.03 electron. A positive imbalance makes Vzz more positive, but uneven p orbitals, which aren't counted, often outweigh it.", "The isomer shift is against Ir metal, from the density at the nucleus by a straight line that is fitted to the measured shifts of 7 sites. So few sites make the known error itself unsure, and five of them are complex ions, which we calculated in salts of our own choice.", "The remaining notes are on the crystal's structure and ground state.", "In its magnetic order, a distortion strains the crystal by up to 1.6% and shifts atoms by up to 0.04 Å, which is averaged out in the structure that is given.", "Without a U, the gap in r²SCAN of a compound with moments on an open d shell can be several times too narrow."]}, "run_times": {"this_property": ["r²SCAN single point with electric field gradients (16 atoms, 400 k-points, spin-polarised): 71 s on 16 vCPUs (Intel Xeon).", "r²SCAN single point (16 atoms, 400 k-points, spin-polarised): 84 s on 16 vCPUs (AMD EPYC).", "Together these used 41 vCPU-minutes."]}}